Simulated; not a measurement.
{"formula": "V6W5Cr", "space_group": "Immm", "property": "plasma frequency and Fermi velocity", "method": {"name": "r²SCAN", "program": "The DFT code and BoltzTraP2 26.3.1", "known_error": "In our tests on 28 metals, its plasma frequencies missed the measured ones by 13% in the median and were mostly too high, most of all in the magnets Fe and FeSn, at 1.7 and 2.6 times the measured."}, "notes": ["BoltzTraP2 interpolated the bands from 14012 irreducible k-points. The sums over the Fermi surface are at 300 K, without spin–orbit coupling. The plasma frequency is Drude's, unscreened. All electrons are taken to have one mean free path λ, which isn't calculated. Correlations that make electrons heavier are left out.", "These are the figures of the magnetic order that is given, and can change much with that order.", "The remaining notes are on the crystal's structure and ground state.", "r²SCAN puts the magnetic metals Cr, Fe and Co too low in energy beside many of their compounds, so one that has been made can seem unstable, most of all where that element is among its competing phases.", "r²SCAN can give a metal moments that are too large, or that the real one lacks, and can choose the wrong order."], "values": {"plasma_frequency_eV": 5.3, "rms_fermi_velocity_1e5_m_per_s": 4.49, "resistivity_times_mean_free_path_1e-16_ohm_m2": 8.75, "lowest_plasma_frequency_eV": 4.1, "highest_plasma_frequency_eV": 6.31, "resistivity_times_mean_free_path_along_best_axis_1e-16_ohm_m2": 6.48, "resistivity_times_mean_free_path_along_worst_axis_1e-16_ohm_m2": 13.8}, "structure": {"cell": {"a": 4.309, "b": 6.098, "c": 12.953}, "sites": [["V", "4g", 0, 0.2523, 0], ["V", "8l", 0, 0.2494, 0.3342], ["W", "2b", 0, 0.5, 0.5], ["W", "4i", 0, 0, 0.1667], ["W", "4j", 0.5, 0, 0.3351], ["Cr", "2c", 0.5, 0.5, 0]], "relaxed_in": "r²SCAN", "starting_structure": "a calculated one from the Alexandria database"}, "ground_state": {"method": "r²SCAN", "program": "dft", "energy_above_hull_meV_per_atom": 28, "magnetic_order": "antiferromagnetic"}, "notes_on_the_results": {"notes": ["The plasma frequency is 6.31 eV along b, 5.26 along a and 4.10 along c, with a root mean square of 5.30. On their own k-mesh, these sums have 0.76 states per eV and atom at the Fermi level.", "The resistivity times λ is 6.48 × 10⁻¹⁶ Ω m² along b, 8.61 along a and 13.8 along c, with a harmonic mean of 8.75."]}, "run_times": {"this_property": ["r²SCAN single point with band energies, 88 runs (24 atoms, 270 k-points, spin-polarised): from 47 s (bands at 50 k-points) to 3.0 min (bands at 304 k-points) on 16 vCPUs (AMD EPYC), summing to 3.0 h.", "BoltzTraP2, band interpolation and Boltzmann transport, 5 runs (24 atoms, 40 bands): from 10 s (50 irreducible k-points) to 32 s (1,881 irreducible k-points) on 4 vCPUs (AMD EPYC), summing to 77 s.", "BoltzTraP2, band interpolation and Boltzmann transport, 2 runs (24 atoms, 40 bands): 1.7 min (5,126 irreducible k-points) and 14 min (14,012 irreducible k-points) on 32 vCPUs.", "Together these used 55 vCPU-hours."]}}